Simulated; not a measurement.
{"formula": "Sr2HfO4", "space_group": "I4/mmm", "property": "self-trapping of a carrier as a small polaron", "of": {"carrier": "electron"}, "method": {"name": "r²SCAN supercell at one k-point, searched from several distortions in PBEsol, with the carrier's self-interaction avoided by taking its energy from an orbital of the distorted, neutral cell and its forces from a run with a twentieth of it, and corrected for the cell's size", "program": "VASP 6.6.1, with our DFT code for the permittivities, and pydefect 0.10.1 for the correction", "known_error": "In 34 cases in oxides and halides, of which only three were free holes, it agreed with measurement on whether a carrier traps itself."}, "notes": ["The values leave out spin–orbit coupling.", "The remaining notes are on the crystal's structure and ground state.", "The gap in r²SCAN is typically 20 to 30% too narrow, by our tests."], "caution": "Some of these results are doubtful; see the notes after them.", "structure": {"cell": {"a": 4.09, "c": 12.745}, "sites": [["Sr", "4e", 0, 0, 0.3526], ["Hf", "2a", 0, 0, 0], ["O", "4c", 0, 0.5, 0], ["O", "4e", 0, 0, 0.1643]], "relaxed_in": "r²SCAN", "starting_structure": "a calculated one from the Materials Project"}, "values": {"trapping_energy_eV": null}, "ground_state": {"method": "r²SCAN", "program": "our DFT code", "energy_above_hull_meV_per_atom": 25, "magnetic_order": "none"}, "notes_on_the_results": {"notes": ["The perfect crystal gains by a distortion that a defect or a carrier set off in another calculation, so it is probably unstable at 0 K, and these numbers are for the undistorted form.", "The supercell has 63 atoms, and its images lie 10.8 Å apart. In that cell, at one mean-value k-point, away from Γ, VASP relaxed three starting distortions with PBEsol, and then with r²SCAN the lowest that stayed localised. In r²SCAN, at that k-point, the undistorted cell's lowest empty orbital is 83% on Hf, 11% on Sr and 6% on O, counting only what lies within spheres about the atoms, which would miss much of it if it is s-like. The electron's level is the energy of the lowest empty orbital of the distorted, neutral cell.", "The numbers below aren't settled, and the electron may not be trapped at all, since it is spread over many atoms, and bound only by the correction for the cell's size.", "The electron may trap itself, but gains only 0.06 eV over a free one at the conduction-band bottom, which is within this method's error. Its level lies 2.09 eV below that edge, and the distortion costs 2.01 eV of that. The same distortion lowers the energy by 0.02 eV even without the electron, and that is subtracted too. But little of this electron lies on any one atom. Beside defects, such electrons came out up to 1 eV deeper than in HSE06, so it may really be free. In this small cell the electron is on the verge of spreading out, so these numbers are for the lowest-energy structure in which it stayed localised. The true polaron may be a little wider, with a slightly different energy, and its level's depth is less certain than usual.", "16% of its orbital is on one Sr, with 47% in all on three more Sr nearby. The first Sr's 9 bonds to O, of 2.41 to 2.90 Å, change by between −0.12 and +0.42 Å.", "These energies already include pydefect's correction for the cell's small size, mostly for the ions' polarisation beyond it. It lowers the electron's energy by 0.54 eV and deepens its level by 1.04 eV, but those parts depend on the supercell, and only the totals belong to the crystal. The correction uses a high-frequency permittivity of 3.8 to 3.9 by axis, and a static permittivity of 16 to 92 by axis. The distortion reaches right across the cell, whose far atoms move by 0.14 Å, so a larger cell might change the energy by more than usual.", "Starting from a distortion around Hf didn't leave the electron there in PBEsol.", "Hopping barrier: not settled, since at a hop's midpoint the carrier spreads too far for this cell to show whether it is still bound.", "The remaining notes are on the crystal's structure and ground state.", "Another structure of this formula, one from the Materials Project in space group P4_2/ncm, lies 13 meV per atom below the crystal."]}, "run_times": {"this_property": ["Our DFT code, r²SCAN single point (7 atoms, 100 k-points): 8 s on 4 vCPUs (AMD EPYC).", "Our DFT code, r²SCAN DFPT Γ-point phonons, permittivity and Born charges with their ground state (7 atoms, 100 k-points, further k-points of its own for the field's response): 38 s on 4 vCPUs (AMD EPYC).", "pydefect, finite-size charge corrections, 7 runs: 2 to 4 s each on 4 vCPUs (AMD EPYC), summing to 19 s."]}}